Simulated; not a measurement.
{"formula": "CsRb2Ag3P2", "space_group": "R-3m", "property": "band gap", "method": {"name": "HSE06, without phonons or spin–orbit coupling, but for the values that name the coupling", "program": "dft", "known_error": "In our tests on 80 compounds of Cu or Ag, HSE06 missed the measured gap by 0.35 eV on average, and was usually too narrow."}, "notes": ["Coordinates of k are in the reciprocal axes of the conventional cell."], "structure": {"cell": {"a": 6.092, "c": 21.29}, "sites": [["Cs", "3a", 0, 0, 0], ["Rb", "6c", 0, 0, 0.4073], ["Ag", "9d", 0.5, 0, 0.5], ["P", "6c", 0, 0, 0.2467]], "relaxed_in": "r²SCAN+rVV10", "starting_structure": "a calculated one, made by putting other elements into a structure from the Materials Project or the Crystallography Open Database and relaxing it with the learned potential PET-OMat"}, "values": {"band_gap_eV": 1.92, "gap_type": "direct", "valence_top_at": "zone-boundary point k = (0, 0, 1.5)", "conduction_bottom_at": "zone-boundary point k = (0, 0, 1.5)", "least_direct_gap_eV": 1.92, "band_gap_with_spin_orbit_eV": 1.89}, "ground_state": {"method": "r²SCAN+rVV10", "program": "dft", "energy_above_hull_meV_per_atom": 0, "band_gap_eV": 1.51, "magnetic_order": "none"}, "notes_on_the_results": {"notes": ["The gap with spin–orbit coupling is HSE06's, less the 0.03 eV that the coupling takes from the gap in r²SCAN on this structure."]}, "run_times": {"this_property": ["HSE06 single point with band energies (8 atoms, 50 k-points, bands at 4 k-points): 22 s on 16 vCPUs (Intel Xeon).", "r²SCAN single point, 2 runs (8 atoms): 5 s (50 k-points) and 7 s (196 k-points) on 4 vCPUs (Intel Xeon).", "r²SCAN single point with band energies, 2 runs (8 atoms, 50 k-points): 6 s (bands at 12 k-points) and 18 s (bands at 48 k-points) on 4 vCPUs (Intel Xeon).", "r²SCAN+SOC single point with band energies (8 atoms, 50 k-points, with a search for the band edges over many further k-points): 5 s on 16 vCPUs (AMD EPYC).", "Together these used 9.6 vCPU-minutes.", "Of these, the runs added for a study of the band edges with spin–orbit coupling (methods run: r²SCAN, r²SCAN+SOC) used 3.7 vCPU-minutes.", "A calculation may also rest on runs that weren't added for it."]}}